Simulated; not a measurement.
{"formula": "LaPt2B2C", "space_group": "I4/mmm", "property": "Bader charges", "method": {"name": "r²SCAN, with Bader's analysis of the density", "program": "our DFT code", "known_error": "In our tests on over 100 crystals, our DFT code's and VASP's mean charges of an element differed by 0.01 e in the median, and by about 0.3 e at most, in perchlorates, where our DFT code's match a calculation with all the electrons."}, "notes": ["A Bader charge is not an oxidation state: in a salt it's usually smaller, and in an alloy it also counts how the atoms share the space.", "Our own script averages the atoms' charges, and gives any maximum of the density on a bond between two like atoms of a non-metal or metalloid to those atoms.", "Electrons between the atoms, as in an electride, count as an atom's unless the density has a maximum there.", "The values leave out spin–orbit coupling."], "structure": {"cell": {"a": 3.883, "c": 10.75}, "sites": [["La", "2a", 0, 0, 0], ["Pt", "4d", 0, 0.5, 0.25], ["B", "4e", 0, 0, 0.362], ["C", "2b", 0, 0, 0.5]], "relaxed_in": "r²SCAN", "starting_structure": "a calculated one from the Materials Project"}, "values": {"mean_charges_e": {"La": 1.75, "Pt": -0.6, "B": 0.95, "C": -2.44}, "mean_basin_volumes_Å3": {"La": 18.8, "Pt": 18.4, "B": 5.2, "C": 14.9}}, "ground_state": {"method": "r²SCAN", "program": "our DFT code", "energy_above_hull_meV_per_atom": 20, "magnetic_order": "none"}, "run_times": {"this_property": ["Our DFT code, r²SCAN single point with Bader charges (6 atoms, 1,125 k-points): 12 s on 4 vCPUs (AMD EPYC)."]}}